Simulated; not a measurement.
{"formula": "MgMnInCl5", "space_group": "C2/c", "property": "effective masses", "method": {"name": "r²SCAN+U+rVV10 without spin–orbit coupling or phonons, as the bare bands' conductivity masses, averaged over each edge's carriers at 300 K", "program": "The DFT code and BoltzTraP2 26.3.1", "known_error": "We have no test on magnets, whose masses depend strongly on the functional and the U."}, "notes": ["A carrier's mass is the harmonic mean over directions.", "The distance to the next band is the least at one k-point, among the states within 0.1 eV of the edge.", "Spin–orbit coupling on its heavy atoms can change the masses markedly.", "The moments are held in their order, which a real crystal may have lost at 300 K. Another order, even of nearly the same energy, can halve or double a heavy mass.", "These masses can depend strongly on the U, and with the same U two codes differed by a quarter in one of our tests. Real carriers in such a crystal may hop as small polarons, which are left out.", "The remaining notes are on the crystal's structure and ground state.", "In our tests on five chlorides and bromides, the gap in r²SCAN with a U was up to 1.5 eV too narrow.", "r²SCAN+U+rVV10 can choose the wrong magnetic order, or give one to a crystal that really has none."], "structure": {"cell": {"a": 8.499, "b": 11.422, "c": 9.144, "beta": 110.34}, "sites": [["Mg", "4a", 0, 0, 0], ["Mn", "4e", 0, 0.3201, 0.25], ["In", "4e", 0, 0.6654, 0.25], ["Cl", "4e", 0, 0.9274, 0.25], ["Cl", "8f", 0.1158, 0.1993, 0.1023], ["Cl", "8f", 0.2002, 0.4283, 0.452]], "relaxed_in": "r²SCAN+U+rVV10 (U = 1.7 eV on Mn)", "starting_structure": "a calculated one from the Alexandria database"}, "values": {"electron_mass_mₑ": 1.6, "electron_masses_by_direction_mₑ": {"at 6° from [101]": 0.87, "at 10° from [10−1]": 2.1, "along b": 4.7}, "electron_density_of_states_mass_mₑ": 3.9, "effective_density_of_conduction_states_at_300_K_per_cm3": 1.9e+20, "distance_to_the_next_conduction_band_of_its_spin_eV": 0.0, "hole_mass_mₑ": 1.5, "hole_masses_by_direction_mₑ": {"at 11° from [101]": 0.85, "along b": 1.5, "at 7° from [10−1]": 6.1}, "hole_density_of_states_mass_mₑ": 1.8, "effective_density_of_valence_states_at_300_K_per_cm3": 6.3e+19, "distance_to_the_next_valence_band_of_its_spin_eV": 0.1}, "ground_state": {"method": "r²SCAN+U+rVV10", "program": "dft", "energy_above_hull_meV_per_atom": 63, "magnetic_order": "antiferromagnetic"}, "notes_on_the_results": {"notes": ["The magnetic cell is twice as large as the crystal's primitive cell. That folds the bands, so the next band can be the same one, brought from another wavevector."]}, "run_times": {"this_property": ["r²SCAN+U+rVV10 single point with band energies, 9 runs (32 atoms, 48 k-points, spin-polarised): from 35 s (bands at 1 k-point) to 4.4 min (bands at 160 k-points) on 16 vCPUs, summing to 21 min.", "BoltzTraP2, band interpolation and Boltzmann transport (32 atoms, 28 bands, 449 irreducible k-points): 14 s on 4 vCPUs (Intel Xeon).", "Together these used 5.5 vCPU-hours."]}}